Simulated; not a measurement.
{"formula": "Mn2CrV3(PO4)6", "space_group": "P1", "property": "electric field gradients and quadrupole couplings", "method": {"name": "r²SCAN+U (U = 1.7 eV on Mn, 1 eV on Cr and 1 eV on V)", "program": "dft", "known_error": "In our tests on 74 crystals, none a known magnet or with a U, 83 quadrupole couplings lay typically 10% from the measured ones, but small ones can be far off, and in four salts with nearly degenerate d orbitals Fe's Mössbauer splittings were mostly 1.6 to 3 times too large."}, "notes": ["The gradients are for atoms at rest. Vzz is the tensor's principal value of largest size. A coupling is the size of eQVzz/h, for the isotope's tabulated quadrupole moment Q (Stone, IAEA, INDC(NDS)-0833, 2021). A site's number counts its element's sites in the structure's order.", "The gradients are those of the magnetic state, whose order, uneven filling of the orbitals or slight distortion can give a site a gradient or an asymmetry that the structure's symmetry forbids. Where it makes a site's atoms differ, the largest is given. An NQR line leaves out the hyperfine field of that order, which would split it.", "The remaining notes are on the crystal's structure and ground state.", "In our tests on oxides, the gap in r²SCAN with a U missed measured ones by 0.5 eV on average, and was about as often too wide as too narrow.", "r²SCAN+U can choose the wrong magnetic order, or give one to a crystal that really has none.", "With a U, an order of the d orbitals can distort a crystal far more than it really does."], "caution": "Some of these results are doubtful; see the notes after them.", "structure": {"cell": {"a": 8.487, "b": 8.498, "c": 8.516, "alpha": 60.11, "beta": 60.24, "gamma": 60.23}, "sites": [["Mn", "1a", 0, 0, 0], ["Mn", "1a", 0.4989, 0.4992, 0.5004], ["Cr", "1a", 0.641, 0.6407, 0.6413], ["V", "1a", 0.1453, 0.1445, 0.1445], ["V", "1a", 0.3571, 0.3596, 0.3595], ["V", "1a", 0.8558, 0.8549, 0.8554], ["P", "1a", 0.0379, 0.4592, 0.753], ["P", "1a", 0.2506, 0.9588, 0.5419], ["P", "1a", 0.4589, 0.7514, 0.0373], ["P", "1a", 0.5422, 0.2494, 0.9585], ["P", "1a", 0.7517, 0.0374, 0.4592], ["P", "1a", 0.9583, 0.5414, 0.251], ["O", "1a", 0.0019, 0.3798, 0.1865], ["O", "1a", 0.0621, 0.2627, 0.9184], ["O", "1a", 0.0847, 0.935, 0.737], ["O", "1a", 0.117, 0.5091, 0.308], ["O", "1a", 0.1863, 0.002, 0.38], ["O", "1a", 0.2318, 0.4509, 0.5906], ["O", "1a", 0.2623, 0.916, 0.0635], ["O", "1a", 0.304, 0.1188, 0.5118], ["O", "1a", 0.3799, 0.185, 0.0003], ["O", "1a", 0.4145, 0.765, 0.552], ["O", "1a", 0.4493, 0.5867, 0.2315], ["O", "1a", 0.4895, 0.699, 0.8774], ["O", "1a", 0.5104, 0.3007, 0.119], ["O", "1a", 0.5519, 0.4138, 0.7648], ["O", "1a", 0.5875, 0.2313, 0.4501], ["O", "1a", 0.6187, 0.8175, 0.9965], ["O", "1a", 0.6991, 0.8774, 0.4889], ["O", "1a", 0.7381, 0.0837, 0.9332], ["O", "1a", 0.7645, 0.5513, 0.4147], ["O", "1a", 0.8179, 0.9943, 0.6195], ["O", "1a", 0.8778, 0.4902, 0.6997], ["O", "1a", 0.9172, 0.0631, 0.2635], ["O", "1a", 0.9366, 0.7368, 0.085], ["O", "1a", 0.9945, 0.619, 0.8204]], "relaxed_in": "r²SCAN+U (U = 1.7 eV on Mn, 1 eV on Cr and 1 eV on V)", "starting_structure": "a calculated one from the Materials Project"}, "values": {"sites": {"Mn1": {"Vzz_1e21_V_per_m2": -4.33, "asymmetry": 0.09, "isotope": "55Mn", "quadrupole_coupling_size_MHz": 34.6, "highest_NQR_line_MHz": 10.3}, "Mn2": {"Vzz_1e21_V_per_m2": -3.37, "asymmetry": 0.12, "isotope": "55Mn", "quadrupole_coupling_size_MHz": 26.9, "highest_NQR_line_MHz": 8.05}, "Cr": {"Vzz_1e21_V_per_m2": 0.56, "asymmetry": 0.39, "isotope": "53Cr", "quadrupole_coupling_size_MHz": 2.04, "highest_NQR_line_MHz": 1.04}, "V1": {"Vzz_1e21_V_per_m2": -10.4, "asymmetry": 0.19, "Vzz_axis": "at 61° to its shortest bond (to O)", "isotope": "51V", "quadrupole_coupling_size_MHz": 13.1, "highest_NQR_line_MHz": 2.8}, "V2": {"Vzz_1e21_V_per_m2": -6.92, "asymmetry": 0.99, "isotope": "51V", "quadrupole_coupling_size_MHz": 8.7, "highest_NQR_line_MHz": 1.67}, "V3": {"Vzz_1e21_V_per_m2": -10.4, "asymmetry": 0.19, "Vzz_axis": "at 60° to its shortest bond (to O)", "isotope": "51V", "quadrupole_coupling_size_MHz": 13.1, "highest_NQR_line_MHz": 2.79}, "P1": {"Vzz_1e21_V_per_m2": -2.2, "asymmetry": 0.53}, "P2": {"Vzz_1e21_V_per_m2": -1.91, "asymmetry": 0.44}, "P3": {"Vzz_1e21_V_per_m2": -1.93, "asymmetry": 0.35}, "P4": {"Vzz_1e21_V_per_m2": -2.39, "asymmetry": 0.5}, "P5": {"Vzz_1e21_V_per_m2": -2.06, "asymmetry": 0.42}, "P6": {"Vzz_1e21_V_per_m2": -1.79, "asymmetry": 0.46}, "O1": {"Vzz_1e21_V_per_m2": 10.1, "asymmetry": 0.23, "isotope": "17O", "quadrupole_coupling_size_MHz": 6.26, "highest_NQR_line_MHz": 1.86}, "O2": {"Vzz_1e21_V_per_m2": 9.26, "asymmetry": 0.64, "isotope": "17O", "quadrupole_coupling_size_MHz": 5.73, "highest_NQR_line_MHz": 1.61}, "O3": {"Vzz_1e21_V_per_m2": 9.31, "asymmetry": 0.6, "isotope": "17O", "quadrupole_coupling_size_MHz": 5.76, "highest_NQR_line_MHz": 1.63}, "O4": {"Vzz_1e21_V_per_m2": 9.6, "asymmetry": 0.13, "isotope": "17O", "quadrupole_coupling_size_MHz": 5.94, "highest_NQR_line_MHz": 1.78}, "O5": {"Vzz_1e21_V_per_m2": 10.1, "asymmetry": 0.22, "isotope": "17O", "quadrupole_coupling_size_MHz": 6.25, "highest_NQR_line_MHz": 1.86}, "O6": {"Vzz_1e21_V_per_m2": 9.6, "asymmetry": 0.55, "isotope": "17O", "quadrupole_coupling_size_MHz": 5.94, "highest_NQR_line_MHz": 1.69}, "O7": {"Vzz_1e21_V_per_m2": 9.3, "asymmetry": 0.64, "isotope": "17O", "quadrupole_coupling_size_MHz": 5.76, "highest_NQR_line_MHz": 1.62}, "O8": {"Vzz_1e21_V_per_m2": 9.67, "asymmetry": 0.05, "isotope": "17O", "quadrupole_coupling_size_MHz": 5.99, "highest_NQR_line_MHz": 1.79}, "O9": {"Vzz_1e21_V_per_m2": 9.99, "asymmetry": 0.22, "isotope": "17O", "quadrupole_coupling_size_MHz": 6.18, "highest_NQR_line_MHz": 1.84}, "O10": {"Vzz_1e21_V_per_m2": 9.6, "asymmetry": 0.67, "isotope": "17O", "quadrupole_coupling_size_MHz": 5.94, "highest_NQR_line_MHz": 1.66}, "O11": {"Vzz_1e21_V_per_m2": 9.42, "asymmetry": 0.47, "isotope": "17O", "quadrupole_coupling_size_MHz": 5.83, "highest_NQR_line_MHz": 1.68}, "O12": {"Vzz_1e21_V_per_m2": 10.6, "asymmetry": 0.18, "isotope": "17O", "quadrupole_coupling_size_MHz": 6.53, "highest_NQR_line_MHz": 1.95}, "O13": {"Vzz_1e21_V_per_m2": 9.74, "asymmetry": 0.21, "isotope": "17O", "quadrupole_coupling_size_MHz": 6.03, "highest_NQR_line_MHz": 1.79}, "O14": {"Vzz_1e21_V_per_m2": 9.55, "asymmetry": 0.68, "isotope": "17O", "quadrupole_coupling_size_MHz": 5.91, "highest_NQR_line_MHz": 1.65}, "O15": {"Vzz_1e21_V_per_m2": 9.46, "asymmetry": 0.49, "isotope": "17O", "quadrupole_coupling_size_MHz": 5.86, "highest_NQR_line_MHz": 1.68}, "O16": {"Vzz_1e21_V_per_m2": 9.99, "asymmetry": 0.21, "isotope": "17O", "quadrupole_coupling_size_MHz": 6.19, "highest_NQR_line_MHz": 1.84}, "O17": {"Vzz_1e21_V_per_m2": 10.5, "asymmetry": 0.2, "isotope": "17O", "quadrupole_coupling_size_MHz": 6.52, "highest_NQR_line_MHz": 1.94}, "O18": {"Vzz_1e21_V_per_m2": 9.3, "asymmetry": 0.62, "isotope": "17O", "quadrupole_coupling_size_MHz": 5.76, "highest_NQR_line_MHz": 1.62}, "O19": {"Vzz_1e21_V_per_m2": 9.58, "asymmetry": 0.67, "isotope": "17O", "quadrupole_coupling_size_MHz": 5.93, "highest_NQR_line_MHz": 1.66}, "O20": {"Vzz_1e21_V_per_m2": 10.0, "asymmetry": 0.23, "isotope": "17O", "quadrupole_coupling_size_MHz": 6.2, "highest_NQR_line_MHz": 1.84}, "O21": {"Vzz_1e21_V_per_m2": 10.6, "asymmetry": 0.2, "isotope": "17O", "quadrupole_coupling_size_MHz": 6.55, "highest_NQR_line_MHz": 1.95}, "O22": {"Vzz_1e21_V_per_m2": 9.32, "asymmetry": 0.62, "isotope": "17O", "quadrupole_coupling_size_MHz": 5.77, "highest_NQR_line_MHz": 1.63}, "O23": {"Vzz_1e21_V_per_m2": 9.31, "asymmetry": 0.63, "isotope": "17O", "quadrupole_coupling_size_MHz": 5.76, "highest_NQR_line_MHz": 1.62}, "O24": {"Vzz_1e21_V_per_m2": 9.92, "asymmetry": 0.2, "isotope": "17O", "quadrupole_coupling_size_MHz": 6.14, "highest_NQR_line_MHz": 1.83}}}, "ground_state": {"method": "r²SCAN+U", "program": "dft", "energy_above_hull_meV_per_atom": 1, "magnetic_order": "antiferromagnetic"}, "notes_on_the_results": {"notes": ["By Löwdin's projections, V1's d orbitals hold 3.07 electrons, and dxy + dx²−y² − (dxz + dyz)/2 − dz² is −0.61, with z along the axis of Vzz; V2's d orbitals hold 3.16 electrons, and dxy + dx²−y² − (dxz + dyz)/2 − dz² is −0.53, with z along the axis of Vzz; V3's d orbitals hold 3.07 electrons, and dxy + dx²−y² − (dxz + dyz)/2 − dz² is −0.61, with z along the axis of Vzz. These counts move charge from anions to cations, so they compare only between sites with like neighbours, and to about 0.03 electron. A positive imbalance makes Vzz more positive, but uneven p orbitals, which aren't counted, often outweigh it.", "Where the asymmetry is near 1, Vzz's sign and axis say little.", "The remaining notes are on the crystal's structure and ground state.", "The crystal's structure is within 0.1 Å of space group R3.", "The crystal's relaxation began in space group R3 with 36 atoms in the primitive cell, and didn't keep that symmetry.", "The electrons with a U may settle in several states, and this is the lowest that a search found in this cell."]}, "run_times": {"this_property": ["r²SCAN+U single point with electric field gradients (72 atoms, 45 k-points, spin-polarised): 11 min on 16 vCPUs (AMD EPYC).", "r²SCAN+U single point (72 atoms, 45 k-points, spin-polarised): 13 min on 16 vCPUs (AMD EPYC).", "Together these used 6.5 vCPU-hours."]}}